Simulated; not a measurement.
{"material": "amorphous As₁₂Te₅₀S₃₈", "nominal_atomic_percent": {"As": 12.0, "S": 38.0, "Te": 50.0}, "how_its_cells_were_made": "A learned potential (a NEP) cooled 6 melts of about 100 atoms (starting temperature 1200 K) at 0.7 K/ps, under 0.3 GPa, and another, PET-MAD, annealed them. VASP, in r²SCAN+rVV10 without spin, then relaxed each glass's atoms and volume at 0 K. The melts were cooled under a load, which was chosen to bring six trial glasses near their measured densities. So fast a quench leaves more disorder than a real glass has, and the composition may really crystallise or unmix.", "cell": "Number 2 of 6. One cell's values scatter about the glass's.", "atoms_in_the_cell": {"As": 12, "S": 38, "Te": 50}, "structure": {"method": "A learned potential's quench, last relaxed in r²SCAN+rVV10 by our DFT code.", "cubic_cell_side_angstrom": 14.603, "positions_angstrom": {"As": [[3.31, 1.56, 13.64], [1.51, 9.1, 13.14], [14.21, 11.39, 2.1], [0.49, 7.49, 10.02], [8.94, 2.79, 2.88], [10.95, 13.55, 12.96], [14.07, 10.77, 10.98], [1.23, 7.54, 5.51], [6.17, 7.35, 5.52], [2.61, 11.65, 2.96], [10.31, 0.74, 10.35], [0.36, 14.32, 3.75]], "S": [[14.43, 3.92, 6.46], [5.57, 5.78, 11.43], [7.15, 5.98, 7.03], [4.88, 8.97, 2.53], [1.72, 12.47, 8.15], [14.03, 6.9, 6.72], [1.36, 12.65, 1.33], [7.89, 8.72, 5.02], [12.67, 4.87, 11.69], [13.65, 9.17, 9.36], [3.52, 10.75, 14.44], [4.55, 12.73, 2.57], [7.61, 4.38, 2.18], [10.8, 1.17, 12.56], [5.23, 13.13, 11.97], [8.86, 13.66, 5.24], [2.37, 1.84, 4.84], [3.14, 4.45, 14.0], [0.94, 7.04, 1.07], [13.09, 13.04, 3.19], [10.94, 10.93, 5.41], [1.74, 12.79, 4.76], [11.03, 3.91, 2.32], [1.66, 10.44, 11.26], [8.76, 1.48, 1.04], [2.81, 6.35, 6.72], [6.23, 6.37, 13.25], [3.48, 12.65, 9.16], [6.09, 8.35, 1.05], [3.29, 7.79, 12.66], [1.19, 1.11, 14.35], [13.19, 13.36, 13.47], [13.84, 0.22, 5.68], [11.07, 13.2, 10.64], [0.16, 7.38, 12.22], [5.27, 9.0, 6.82], [3.72, 3.29, 8.41], [1.54, 9.54, 6.53]], "Te": [[8.71, 7.56, 2.96], [7.52, 11.36, 10.21], [14.17, 4.78, 0.57], [12.12, 7.53, 14.22], [13.56, 5.35, 9.5], [3.18, 6.15, 1.14], [7.9, 11.39, 14.57], [2.93, 4.61, 3.46], [8.4, 9.08, 11.66], [9.43, 6.93, 14.32], [0.63, 3.21, 2.63], [12.29, 8.63, 5.98], [12.9, 11.13, 14.42], [5.94, 1.05, 4.37], [6.6, 13.53, 6.04], [8.92, 2.88, 7.17], [7.78, 7.28, 9.01], [11.08, 11.82, 7.65], [7.14, 4.32, 10.24], [12.15, 1.81, 8.83], [7.14, 13.74, 13.33], [10.61, 7.12, 8.64], [5.54, 4.07, 0.24], [10.39, 0.03, 7.01], [6.32, 3.16, 6.04], [6.34, 1.95, 11.54], [10.18, 4.47, 11.1], [14.32, 12.96, 9.48], [4.66, 1.47, 1.21], [3.92, 0.52, 8.53], [6.64, 0.52, 9.16], [1.42, 1.11, 10.53], [11.03, 9.01, 10.75], [14.2, 10.65, 5.62], [0.89, 1.77, 6.63], [3.85, 7.76, 8.34], [8.45, 10.83, 7.75], [12.62, 8.06, 2.34], [14.58, 2.45, 12.74], [5.04, 9.34, 13.47], [3.08, 13.6, 12.98], [5.74, 10.97, 3.77], [12.68, 3.86, 4.62], [12.46, 2.41, 1.03], [2.51, 3.63, 10.4], [9.55, 4.23, 13.74], [10.37, 14.39, 1.67], [10.4, 9.69, 2.45], [10.43, 4.91, 5.97], [8.38, 12.54, 2.47]]}}, "density": {"method": "The volume that VASP's r²SCAN+rVV10 gave after the learned potential's quench.", "known_error": "It was about 4% under the measured density in 32 chalcogenide glasses and films.", "g_per_cm3": 4.53}, "thermal_conductivity": {"method": "Calculated by the harmonic theory of Allen and Feldman, in r²SCAN+rVV10 without spin, by our plane-wave PAW DFT code. That relaxed the cell's atoms again at its volume, to 0.003 eV/Å, and found its force constants by perturbation theory, at 300 eV and Γ. They were interpolated to 4×4×4 wavevectors. The long-ranged forces of the Born charges are left out in this cell, where the filled and empty levels at that k-point, which may be a defect's, lie within 0.5 eV, and the levels there are smeared by 0.05 eV. A mode's diffusivity sums its couplings to the others by the heat flux, and we gave that sum's delta function a Gaussian's standard deviation of 0.36 meV, which is four spacings of the lower half of the modes. The modes have Bose–Einstein statistics, and the structure is frozen at every temperature. Anharmonicity, the long free paths of sound waves, any electrons' heat and a film's interfaces are left out.", "known_error": "It usually reads low, and it failed its check on changes. For about 35 chalcogenide glasses and films at room temperature, it gave a median of about 0.75 of the measured value, and 0.6 to 1.15 for eight in ten. Most bulk selenides read about 0.7, as did Ge₂Sb₂Te₅, the best-measured film, while one laboratory's films and two Te-rich glasses mostly read high. It followed the changes among bulk Ge–Ga–Se glasses, but among like tellurides it did worse than assuming none. Other temperatures are unchecked, and many such glasses soften or crystallise below 600 K.", "cautions": ["Some of these results are doubtful; see the notes after them."], "at_300_k_w_per_m_k": 0.141, "along_x_y_and_z_at_300_k_w_per_m_k": [0.148, 0.143, 0.132], "by_temperature_w_per_m_k": {"100 K": 0.132, "150 K": 0.137, "200 K": 0.139, "250 K": 0.14, "300 K": 0.141, "400 K": 0.142, "500 K": 0.142, "600 K": 0.142}, "notes_on_the_results": {"cautions": ["In this cell, some interpolated modes away from Γ are imaginary, and are left out."]}}, "run_times": ["r²SCAN+rVV10 relaxation, perturbation theory and Allen–Feldman sums in our DFT code (100 atoms): 948 s on 16 vCPUs (AMD EPYC)."]}